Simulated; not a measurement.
{"material": "amorphous B₀.₆P₀.₄O₁.₉ on monolayer WSe₂", "family": "amorphous insulators on monolayer channels", "design": {"channel": "WSe2", "host": "B", "guest": "P", "share": 0.4, "nitrogen": 0}, "what": "one periodic stack of amorphous B₀.₆P₀.₄O₁.₉ and monolayer WSe₂, with two interfaces", "formula": "W12B30H8O99P20Se24", "method": "A stack is periodic, with one perfect trigonal prismatic sheet of 12 formula units between the two faces of a film of the insulator. The film was melted and quenched alone by the learned potential PET-MAD, with every mass set to 25 u, and four hydrogens on each face, which extra anions balance (two H₂O in an oxide). Restraints kept it within 21 Å, the anions apart, and each hydrogen on an anion near its face. That potential, with D3's dispersion, laid the sheet on the film and set the stack's height. Then r²SCAN+rVV10 relaxed its atoms for up to about eight steps at Γ, and r²SCAN at one other k-point lined up the sheet and the film's middle by the potentials at their atoms. The insulator's edges are medians over 6 cells of the glass alone, which PET-MAD quenched and r²SCAN relaxed. They are from PBE0 with 1/ε∞ of exact exchange, in one snapshot of PET-MAD's zero-point and 300 K vibrations. The sheet is cut from the 2H crystal, as r²SCAN+rVV10 relaxes that. Its edges are the free sheet's in HSE06, each moved as spin–orbit coupling moves r²SCAN's. The code is our DFT code, but for the crystal, the spin–orbit shifts and the glass's ε∞, which are VASP's.", "check_against_measurements": {"summary": "This method failed its check, against 20 barriers for holes by photoemission on MoS₂ and WS₂ of one or more layers. A change of insulator was 1.31 eV off (root mean square), where 0.5 was allowed and predicting no change gives 1.28. The values were 1.0 eV off, and the worst, one each of TiO₂ and ZnO, 2.5 eV. Three changes of channel on silica were 0.95 eV off, against 0.57. Six conduction edges by internal photoemission were from 0.4 eV too low to 1.4 eV too high. These figures are from before hydrogen was tethered to the anions in the melt. The channel's gap, which the barrier for electrons subtracts, is unchecked, as are the density, the permittivity and the bonds.", "properties": {}}, "caveats": ["The barriers rest on the dipoles of the film's faces, which the potential and the assumed amount of hydrogen set, and the standard errors leave that out. The potential feels no long-range field, and nothing keeps a film unpolarised. So a stack's barriers are for the film's middle, between faces whose own can differ by 2 eV. An insulator that is grown on a sheet may meet it quite differently, and its screening of the sheet's gap isn't included.", "A stack has a gap if r²SCAN gives it over 0.3 eV at its one k-point. The others are averaged in, and the mean is unsound if they are the majority.", "By our own rule, a cell is partly crystallised if its cations' strongest Bragg peak is over half a perfect crystal's. Glassy ones have 0.15 to 0.4 of it, and some lie between.", "The hybrid's gaps of these glasses can miss those of real films by about 2 eV either way. Silica's is 9.9 eV against a measured 8.9 (Afanas'ev and Stesmans, 2000).", "The quick quench leaves defects in some films, such as molecules of water, or silicon with under four anions."], "this_stack": {"electron_barrier_ev": 2.405, "hole_barrier_ev": 5.701, "r2scan_gap_at_one_k_point_ev": 2.297}, "mean_of_all_stacks": {"electron_barrier_ev": 2.695, "hole_barrier_ev": 5.42, "percent_with_a_gap": 75.0}, "partly_crystallised": false, "strongest_bragg_peak_of_the_cations": 0.27, "closest_pair_across_without_hydrogen": {"atoms": "Se–O", "angstrom": 2.89}, "hydrogens_on_no_anion": 0, "oxygens_with_two_or_more_hydrogens": 1, "quench_ps": 15.3, "structure_from_learned_potential": {"lattice_angstrom": [[11.424, 0.0, 0.0], [-5.712, 9.894, 0.0], [0.0, 0.0, 27.586]], "sites_fractional": [["W", 0.1681, 0.6673, 0.0593], ["Se", 0.8324, 0.3321, 0.9992], ["Se", 0.8345, 0.3343, 0.1196], ["W", 0.3335, 0.9995, 0.0596], ["Se", 0.001, 0.6665, 0.9987], ["Se", 0.0013, 0.6681, 0.1187], ["W", 0.1674, 0.1665, 0.0589], ["Se", 0.8325, 0.833, 0.9993], ["Se", 0.8346, 0.8335, 0.1197], ["W", 0.3342, 0.4997, 0.0597], ["Se", 0.9993, 0.1659, 0.9989], ["Se", 0.0008, 0.1678, 0.1188], ["W", 0.4991, 0.8316, 0.0613], ["Se", 0.1684, 0.5005, 0.999], ["Se", 0.1666, 0.4998, 0.1194], ["W", 0.5, 0.3327, 0.0595], ["Se", 0.1683, 0.0003, 0.9985], ["Se", 0.1665, 0.0001, 0.1194], ["W", 0.6671, 0.6659, 0.0601], ["Se", 0.3343, 0.3336, 0.9989], ["Se", 0.333, 0.3323, 0.1197], ["W", 0.8331, 0.9995, 0.0597], ["Se", 0.5015, 0.6672, 0.0005], ["Se", 0.5001, 0.6645, 0.1209], ["W", 0.6662, 0.1662, 0.0601], ["Se", 0.3358, 0.8332, 0.9997], ["Se", 0.332, 0.8332, 0.1206], ["W", 0.8337, 0.5001, 0.0593], ["Se", 0.5005, 0.1659, 0.9992], ["Se", 0.4996, 0.1664, 0.1201], ["W", 0.001, 0.834, 0.0588], ["Se", 0.6665, 0.4997, 0.9992], ["Se", 0.6671, 0.4989, 0.12], ["W", 0.0005, 0.3339, 0.0589], ["Se", 0.6636, 0.9971, 0.0016], ["Se", 0.6677, 0.0005, 0.1209], ["O", 0.1928, 0.6495, 0.6054], ["P", 0.5173, 0.3584, 0.4918], ["B", 0.5904, 0.1764, 0.4992], ["O", 0.3838, 0.7406, 0.312], ["O", 0.7537, 0.7218, 0.2675], ["B", 0.1351, 0.2973, 0.5366], ["O", 0.8961, 0.9944, 0.4085], ["O", 0.9523, 0.2961, 0.6871], ["O", 0.769, 0.3387, 0.6804], ["O", 0.8977, 0.8109, 0.736], ["O", 0.4, 0.5438, 0.382], ["O", 0.1447, 0.7845, 0.7637], ["P", 0.0031, 0.9553, 0.7543], ["O", 0.0717, 0.1754, 0.4535], ["P", 0.6027, 0.4719, 0.7163], ["O", 0.5713, 0.0607, 0.4686], ["O", 0.2578, 0.108, 0.3116], ["O", 0.2963, 0.3091, 0.3627], ["B", 0.3625, 0.2059, 0.8301], ["B", 0.1414, 0.1283, 0.6735], ["O", 0.5722, 0.3501, 0.7526], ["O", 0.5773, 0.32, 0.3185], ["P", 0.5565, 0.6053, 0.378], ["O", 0.2769, 0.9218, 0.4492], ["O", 0.1745, 0.4606, 0.6613], ["P", 0.9748, 0.1078, 0.2781], ["O", 0.5433, 0.9102, 0.246], ["B", 0.2427, 0.8632, 0.8685], ["P", 0.6264, 0.2509, 0.2799], ["O", 0.5493, 0.663, 0.5134], ["O", 0.9221, 0.398, 0.2594], ["O", 0.2509, 0.9276, 0.6735], ["O", 0.4463, 0.3581, 0.5415], ["O", 0.7748, 0.1211, 0.9144], ["O", 0.186, 0.5136, 0.3011], ["O", 0.9039, 0.5726, 0.2218], ["O", 0.6197, 0.8735, 0.8961], ["B", 0.539, 0.1741, 0.5891], ["O", 0.2854, 0.1695, 0.6638], ["O", 0.6813, 0.9851, 0.406], ["B", 0.8754, 0.2902, 0.2932], ["P", 0.7113, 0.0266, 0.8743], ["O", 0.9278, 0.7333, 0.5288], ["O", 0.3837, 0.1762, 0.8754], ["O", 0.4661, 0.1385, 0.703], ["P", 0.9982, 0.0708, 0.5895], ["P", 0.098, 0.7135, 0.3414], ["B", 0.0839, 0.3286, 0.6772], ["O", 0.5667, 0.5106, 0.2853], ["B", 0.5779, 0.4403, 0.3217], ["O", 0.4249, 0.4064, 0.4659], ["B", 0.4244, 0.8051, 0.7876], ["O", 0.6199, 0.1691, 0.7709], ["B", 0.0688, 0.7996, 0.8028], ["O", 0.054, 0.5261, 0.765], ["B", 0.6199, 0.6563, 0.285], ["P", 0.5096, 0.7364, 0.871], ["O", 0.6687, 0.4646, 0.4924], ["O", 0.7358, 0.2335, 0.307], ["O", 0.536, 0.1259, 0.5446], ["O", 0.0577, 0.123, 0.2319], ["O", 0.0569, 0.039, 0.6344], ["O", 0.3003, 0.6965, 0.7786], ["O", 0.7042, 0.3674, 0.2412], ["P", 0.096, 0.4611, 0.3462], ["O", 0.0881, 0.5811, 0.3699], ["O", 0.1653, 0.4136, 0.3836], ["B", 0.288, 0.4186, 0.3768], ["O", 0.6922, 0.5579, 0.8155], ["O", 0.2201, 0.3896, 0.8878], ["B", 0.6582, 0.6498, 0.8288], ["O", 0.4401, 0.9288, 0.395], ["O", 0.3116, 0.6817, 0.2363], ["P", 0.1435, 0.5785, 0.651], ["O", 0.9688, 0.7088, 0.3397], ["O", 0.5861, 0.4877, 0.3706], ["O", 0.5798, 0.6473, 0.8668], ["O", 0.8966, 0.5199, 0.4997], ["O", 0.4775, 0.9307, 0.7712], ["O", 0.6159, 0.4194, 0.6656], ["P", 0.195, 0.1579, 0.3449], ["O", 0.7557, 0.5792, 0.7302], ["O", 0.7329, 0.7589, 0.7972], ["O", 0.1569, 0.7063, 0.2911], ["B", 0.369, 0.3998, 0.5139], ["O", 0.5048, 0.7746, 0.8179], ["O", 0.3181, 0.2902, 0.8189], ["O", 0.845, 0.1238, 0.4651], ["P", 0.5526, 0.9561, 0.4326], ["O", 0.1285, 0.2425, 0.6819], ["O", 0.2142, 0.8329, 0.3691], ["O", 0.7413, 0.8852, 0.4742], ["B", 0.9666, 0.6572, 0.5021], ["B", 0.767, 0.4203, 0.4974], ["O", 0.8178, 0.0151, 0.8415], ["O", 0.1261, 0.9354, 0.5042], ["P", 0.4544, 0.7626, 0.2616], ["O", 0.9285, 0.6892, 0.8032], ["O", 0.0762, 0.1793, 0.3211], ["O", 0.9283, 0.0315, 0.7683], ["O", 0.6185, 0.0498, 0.8407], ["B", 0.2512, 0.658, 0.2853], ["O", 0.072, 0.9314, 0.7983], ["O", 0.4244, 0.0983, 0.6163], ["P", 0.6032, 0.7587, 0.4739], ["O", 0.9576, 0.3402, 0.3384], ["B", 0.3068, 0.8922, 0.4058], ["O", 0.083, 0.7214, 0.4743], ["O", 0.2598, 0.4058, 0.524], ["O", 0.7256, 0.2887, 0.497], ["O", 0.8812, 0.9567, 0.2897], ["B", 0.9034, 0.379, 0.6763], ["B", 0.6806, 0.3487, 0.6508], ["O", 0.3887, 0.1417, 0.7894], ["O", 0.5342, 0.6901, 0.2542], ["O", 0.9714, 0.8616, 0.2359], ["O", 0.885, 0.0943, 0.5943], ["O", 0.613, 0.7034, 0.3361], ["O", 0.9843, 0.5082, 0.6579], ["O", 0.9635, 0.9465, 0.5548], ["O", 0.7201, 0.0296, 0.7666], ["O", 0.1232, 0.7966, 0.8507], ["O", 0.2044, 0.6772, 0.6967], ["B", 0.0069, 0.8721, 0.5305], ["P", 0.1629, 0.661, 0.7522], ["B", 0.8156, 0.021, 0.7909], ["B", 0.609, 0.0394, 0.7866], ["O", 0.107, 0.0402, 0.7177], ["O", 0.5097, 0.5225, 0.7207], ["O", 0.3557, 0.9269, 0.887], ["O", 0.131, 0.1989, 0.5658], ["O", 0.5002, 0.8112, 0.4572], ["O", 0.6166, 0.6799, 0.4252], ["P", 0.8079, 0.6798, 0.7755], ["O", 0.8954, 0.179, 0.2723], ["B", 0.7975, 0.0034, 0.4381], ["B", 0.8449, 0.4459, 0.2408], ["O", 0.6477, 0.29, 0.6063], ["O", 0.518, 0.1231, 0.2599], ["P", 0.3389, 0.0694, 0.6633], ["B", 0.026, 0.0783, 0.4189], ["O", 0.496, 0.2242, 0.4746], ["B", 0.1604, 0.8586, 0.4764], ["B", 0.8653, 0.84, 0.2649], ["O", 0.1263, 0.0723, 0.3902], ["P", 0.5083, 0.194, 0.7545], ["O", 0.0232, 0.2872, 0.5148], ["B", 0.9748, 0.1955, 0.4782], ["O", 0.3837, 0.6655, 0.8986], ["H", 0.0629, 0.0407, 0.2253], ["H", 0.5229, 0.986, 0.2535], ["H", 0.0003, 0.6141, 0.2267], ["H", 0.9522, 0.7779, 0.2203], ["H", 0.4028, 0.1021, 0.8784], ["H", 0.1386, 0.3744, 0.8719], ["H", 0.2747, 0.4878, 0.8913], ["H", 0.2918, 0.3275, 0.8463]]}, "structure_after_r2scan": {"lattice_angstrom": [[11.424, 0.0, 0.0], [-5.712, 9.894, 0.0], [0.0, 0.0, 27.586]], "sites_fractional": [["W", 0.1492, 0.6995, 0.0661], ["Se", 0.8134, 0.3645, 0.0054], ["Se", 0.8149, 0.3648, 0.1262], ["W", 0.3146, 0.0319, 0.0665], ["Se", 0.9817, 0.6993, 0.0056], ["Se", 0.9826, 0.701, 0.1256], ["W", 0.1481, 0.1995, 0.066], ["Se", 0.8134, 0.8654, 0.0055], ["Se", 0.8147, 0.8665, 0.1267], ["W", 0.3143, 0.5316, 0.0666], ["Se", 0.9808, 0.1982, 0.0052], ["Se", 0.9806, 0.1995, 0.1261], ["W", 0.4806, 0.8653, 0.0674], ["Se", 0.1492, 0.5327, 0.0054], ["Se", 0.1468, 0.5316, 0.1267], ["W", 0.4812, 0.3657, 0.0665], ["Se", 0.149, 0.033, 0.0054], ["Se", 0.1476, 0.0328, 0.1266], ["W", 0.6481, 0.6987, 0.0668], ["Se", 0.315, 0.3662, 0.0055], ["Se", 0.3143, 0.3651, 0.1271], ["W", 0.8135, 0.0322, 0.066], ["Se", 0.4815, 0.6993, 0.0068], ["Se", 0.4812, 0.698, 0.1274], ["W", 0.647, 0.198, 0.0665], ["Se", 0.316, 0.866, 0.0059], ["Se", 0.3136, 0.8654, 0.1275], ["W", 0.8144, 0.532, 0.0662], ["Se", 0.4808, 0.1986, 0.0058], ["Se", 0.4809, 0.1988, 0.1271], ["W", 0.9814, 0.867, 0.0658], ["Se", 0.6478, 0.5324, 0.0058], ["Se", 0.6484, 0.5318, 0.1272], ["W", 0.9814, 0.3657, 0.0656], ["Se", 0.6445, 0.0301, 0.0065], ["Se", 0.6484, 0.0329, 0.1275], ["O", 0.2196, 0.6279, 0.5976], ["P", 0.53, 0.3677, 0.4949], ["B", 0.6082, 0.1824, 0.5004], ["O", 0.3756, 0.7264, 0.3118], ["O", 0.75, 0.7139, 0.2704], ["B", 0.1625, 0.3134, 0.534], ["O", 0.9035, 0.9702, 0.4206], ["O", 0.9635, 0.2937, 0.6858], ["O", 0.7949, 0.3587, 0.6827], ["O", 0.8967, 0.7953, 0.7327], ["O", 0.3928, 0.5393, 0.3844], ["O", 0.1503, 0.7688, 0.7539], ["P", 0.0063, 0.9374, 0.751], ["O", 0.0819, 0.1786, 0.4512], ["P", 0.5991, 0.4516, 0.7151], ["O", 0.582, 0.0713, 0.4653], ["O", 0.2535, 0.1129, 0.3105], ["O", 0.2843, 0.3046, 0.3655], ["B", 0.3479, 0.1725, 0.8206], ["B", 0.153, 0.1205, 0.6735], ["O", 0.5759, 0.3303, 0.7502], ["O", 0.5621, 0.3094, 0.3228], ["P", 0.5489, 0.6009, 0.3795], ["O", 0.2951, 0.9289, 0.4432], ["O", 0.1882, 0.4444, 0.6578], ["P", 0.9622, 0.1002, 0.2815], ["O", 0.5358, 0.8999, 0.2479], ["B", 0.2485, 0.8383, 0.8612], ["P", 0.6115, 0.2375, 0.2849], ["O", 0.5279, 0.6378, 0.5133], ["O", 0.9056, 0.3859, 0.2619], ["O", 0.2679, 0.9288, 0.6582], ["O", 0.4772, 0.394, 0.5442], ["O", 0.7735, 0.101, 0.9126], ["O", 0.1745, 0.5038, 0.3012], ["O", 0.878, 0.5554, 0.2233], ["O", 0.618, 0.8537, 0.8937], ["B", 0.5654, 0.1813, 0.5891], ["O", 0.3005, 0.1697, 0.6692], ["O", 0.6977, 0.9766, 0.4135], ["B", 0.8618, 0.2826, 0.297], ["P", 0.7121, 0.0065, 0.8728], ["O", 0.9486, 0.7429, 0.524], ["O", 0.3577, 0.1419, 0.8667], ["O", 0.4806, 0.1221, 0.6976], ["P", 0.0294, 0.0835, 0.5854], ["P", 0.1082, 0.7204, 0.3405], ["B", 0.0922, 0.3174, 0.6766], ["O", 0.5607, 0.503, 0.2877], ["B", 0.5681, 0.4317, 0.3244], ["O", 0.4391, 0.4106, 0.4665], ["B", 0.431, 0.7875, 0.7837], ["O", 0.6284, 0.1516, 0.7672], ["B", 0.0759, 0.779, 0.7953], ["O", 0.0631, 0.5128, 0.752], ["B", 0.615, 0.6485, 0.2857], ["P", 0.5097, 0.7169, 0.8687], ["O", 0.6826, 0.4707, 0.4895], ["O", 0.7244, 0.2278, 0.3131], ["O", 0.5693, 0.127, 0.546], ["O", 0.0481, 0.1259, 0.2359], ["O", 0.0885, 0.0462, 0.6282], ["O", 0.3058, 0.681, 0.7727], ["O", 0.6851, 0.3495, 0.2451], ["P", 0.0877, 0.4585, 0.3471], ["O", 0.0813, 0.5814, 0.3689], ["O", 0.1587, 0.4157, 0.3856], ["B", 0.2784, 0.4155, 0.3789], ["O", 0.6992, 0.5433, 0.8136], ["O", 0.2198, 0.3616, 0.8725], ["B", 0.6643, 0.6349, 0.8277], ["O", 0.4627, 0.926, 0.394], ["O", 0.3059, 0.6694, 0.2358], ["P", 0.1648, 0.5655, 0.6442], ["O", 0.9921, 0.7393, 0.3437], ["O", 0.5792, 0.4837, 0.3732], ["O", 0.5836, 0.6305, 0.8644], ["O", 0.9111, 0.5289, 0.4921], ["O", 0.4865, 0.9129, 0.7667], ["O", 0.6158, 0.4007, 0.6642], ["P", 0.1881, 0.154, 0.3458], ["O", 0.7505, 0.5645, 0.7272], ["O", 0.7393, 0.7443, 0.7957], ["O", 0.1521, 0.6997, 0.2894], ["B", 0.4037, 0.4413, 0.5157], ["O", 0.506, 0.7542, 0.815], ["O", 0.3027, 0.2526, 0.8046], ["O", 0.8565, 0.1066, 0.4756], ["P", 0.567, 0.9571, 0.4353], ["O", 0.1276, 0.2249, 0.6845], ["O", 0.2421, 0.8294, 0.3642], ["O", 0.7353, 0.8644, 0.4834], ["B", 0.9837, 0.666, 0.4958], ["B", 0.7813, 0.4282, 0.4927], ["O", 0.8198, 0.9934, 0.8404], ["O", 0.143, 0.9449, 0.4968], ["P", 0.4476, 0.7512, 0.2613], ["O", 0.9349, 0.6686, 0.7957], ["O", 0.0613, 0.1674, 0.3261], ["O", 0.9393, 0.0176, 0.7684], ["O", 0.6225, 0.0298, 0.8371], ["B", 0.2444, 0.648, 0.2841], ["O", 0.0793, 0.9109, 0.7929], ["O", 0.4418, 0.1305, 0.611], ["P", 0.5939, 0.7459, 0.4774], ["O", 0.9487, 0.3373, 0.3417], ["B", 0.3285, 0.8931, 0.4016], ["O", 0.1002, 0.7298, 0.4681], ["O", 0.2836, 0.4286, 0.5243], ["O", 0.741, 0.2966, 0.4934], ["O", 0.8707, 0.9483, 0.2918], ["B", 0.924, 0.3838, 0.6746], ["B", 0.6998, 0.3493, 0.6519], ["O", 0.3907, 0.113, 0.7824], ["O", 0.5306, 0.682, 0.2548], ["O", 0.9664, 0.8624, 0.2371], ["O", 0.9195, 0.1115, 0.5918], ["O", 0.6051, 0.6974, 0.3375], ["O", 0.0064, 0.5029, 0.6494], ["O", 0.9875, 0.9591, 0.5495], ["O", 0.7297, 0.0123, 0.7642], ["O", 0.1316, 0.7693, 0.8414], ["O", 0.2264, 0.6703, 0.6882], ["B", 0.0272, 0.8823, 0.525], ["P", 0.1751, 0.6496, 0.7432], ["B", 0.8229, 0.0035, 0.7902], ["B", 0.6175, 0.0207, 0.7837], ["O", 0.1047, 0.0154, 0.7118], ["O", 0.5007, 0.4952, 0.7194], ["O", 0.3602, 0.9047, 0.8803], ["O", 0.1613, 0.2113, 0.5608], ["O", 0.5038, 0.8139, 0.4633], ["O", 0.6097, 0.6787, 0.4265], ["P", 0.8101, 0.663, 0.7729], ["O", 0.8798, 0.1685, 0.2788], ["B", 0.8067, 0.9862, 0.4485], ["B", 0.8259, 0.4304, 0.2424], ["O", 0.6798, 0.2875, 0.6078], ["O", 0.5033, 0.1058, 0.2678], ["P", 0.3559, 0.074, 0.6583], ["B", 0.0333, 0.068, 0.4225], ["O", 0.5026, 0.2274, 0.4836], ["B", 0.1779, 0.8672, 0.4698], ["B", 0.8592, 0.8341, 0.2661], ["O", 0.1278, 0.0623, 0.3907], ["P", 0.5157, 0.1739, 0.7505], ["O", 0.0473, 0.298, 0.5127], ["B", 0.9893, 0.1941, 0.4807], ["O", 0.3826, 0.6428, 0.895], ["H", 0.0542, 0.0476, 0.224], ["H", 0.5126, 0.9736, 0.2555], ["H", 0.9748, 0.597, 0.2199], ["H", 0.9518, 0.7869, 0.2169], ["H", 0.3849, 0.0742, 0.872], ["H", 0.1312, 0.3485, 0.866], ["H", 0.2746, 0.4567, 0.8813], ["H", 0.2759, 0.2957, 0.8301]]}, "definitions": "The barrier for holes is the channel's valence edge less the insulator's, and that for electrons is the insulator's conduction edge less the channel's. By our own rule, the glass's valence edge passes over one filled level for every 20 anions, which in oxides usually puts it 0.2 to 0.7 eV under the highest, and with nitrogen can put it further. Its conduction edge passes over up to as many empty levels that are spread over fewer than ten atoms.", "run_times": ["r²SCAN and HSE06 on the channel in our DFT code, 2 runs (3 to 12 atoms): 24 to 45 s each on 16 vCPUs (AMD EPYC, Intel Xeon).", "melt, quench and vibrations of the glass with PET-MAD, 6 runs (116 atoms): 2,556 to 2,947 s each on 4 vCPUs (AMD EPYC).", "r²SCAN relaxation of the glass in our DFT code, 6 runs (116 atoms): 564 to 1,702 s each on 16 vCPUs (AMD EPYC).", "levels of the glass in our DFT code, once with HSE06 and twice with dielectric-dependent PBE0, 6 runs (116 atoms): 204 to 500 s each on 16 vCPUs (AMD EPYC).", "melt and quench of the film with PET-MAD, 16 runs (157 atoms): 1,180 to 2,728 s each on 4 vCPUs (AMD EPYC, Intel Xeon).", "relaxation of the sheet on the film with PET-MAD and D3, 16 runs (193 atoms): 499 to 856 s each on 4 vCPUs (AMD EPYC).", "r²SCAN+rVV10 relaxation of the stack in our DFT code, 16 runs (193 atoms): 77 to 169 s each on 16 vCPUs (AMD EPYC, Intel Xeon)."]}